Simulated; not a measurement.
{"step": "Ir(cod)(Cp)* + O* → Ir(cyclo[CCHCHCHCH])(cod)* + OH*", "covered_by": "O*, 14 in the cell, or 7.7 a nm²", "abbreviations": {"cod": "1,5-cyclooctadiene, C8H12", "Cp": "cyclopentadienyl, C5H5"}, "face": "Ir(211)", "about": "Part of a network of reactions for the thermal atomic layer deposition of Ir on itself. The slab was cut from the crystal at rev-vdW-DF2's lattice (a = 3.859 Å), and is 8.5 Å thick, with its lowest 50% of atoms held. It has (111) terraces three atoms wide, between (100) steps. In rev-vdW-DF2's tests of this slab with Cl, CO and an adatom, a finer k-mesh than the energies' moved an energy of adsorption by up to 0.008 eV (0.4%), a wider cell (where the site was the same) by 0.009 eV (0.5%), and more held layers by 0.02 eV (1.2%), where the percentages are of those energies' mean size.", "method": "Plane-wave PAW DFT in our DFT code. rev-vdW-DF2 made the structures and vibrations, from starts that learned potentials proposed, and r²SCAN+rVV10, optB88-vdW and RPBE are single points on those structures. optB88-vdW is close kin to rev-vdW-DF2, so their agreement shows little. RPBE has no dispersion, so it binds large fragments too weakly, to the slab and to each other. A star marks what is adsorbed. Energies are electronic, with no zero-point energy unless they say so. PET-MAD ran with D3 dispersion. The slab is Ir120, with its lowest 60 atoms held, in a cell of 1.82 nm² by 30 Å, with a dipole correction. Its k-mesh is 2×2 shifted for structures and 2×2 shifted for energies, which are extrapolated from a Gaussian smearing of 0.2 eV. Each energy had a search for lower electronic states. rev-vdW-DF2's also tested for a magnet, and the other methods have spin only where it found one. In a bond or a structure the slab's atoms are marked (s) and the layer's (l), and z is from the slab's highest atom under the layer alone. Atoms count as bonded within 1.22 times the sum of their covalent radii plus 0.1 Å, and hollows of different stacking aren't told apart. Wavenumbers are with the slab held still, so by the reduced mass the stretch of a bond to one of its atoms is too low, by up to about half where that atom is much the lighter. The layer is held still too, so the stretch of a heavy atom's bond to one of its light atoms can be several times too low. The layer's copies are spectators, and whatever the equation names is added to them. Every structure has that same count, which stay whole on the slab but are arranged anew, and its energy is taken against the layer alone, as its own search arranged it, which needn't be the lowest way. What is added can squeeze the spectators into the rest of a small cell, which can cost more than on a wide face at this coverage. Only a metal atom that is added, bare or in a complex, may bond to spectators, and not if one of its ligands is their like. Any other bond to one counts as another species, and so as another step. Whether such a layer would form, or last at a process's temperature, isn't tested here. Each reactant and product is at its lowest found, in a cell of its own with the whole layer. But Ir(cod)(Cp)* was sought by landing the free molecule, so a lower form may lie behind a barrier. A path may pass through such a form, and the values still count from the given one.", "the_layer_alone_in_rev-vdW-DF2": {"copies_by_their_bonds": {"O to 2 Ir": 10, "O to 3 Ir": 4}}, "search": "The learned potential PET-MAD began 18 scans and 40 guesses with the bonds half made, tried tops in 64 further arrangements of the spectators, and refined the lowest. A further search put DFT's top on the clean face among the spectators. DFT tried only the lowest few paths, and a lower one may exist. Moves between sites, of the spectators too, are taken to be faster than the step.", "known_errors": ["Against 15 barriers of small molecules on Ru, Rh, Ir and NiAl, derived from measurements (three are those of functionals that match molecular beams, one of them RPBE), the mean absolute error was 0.41 eV (46% of the mean size) in rev-vdW-DF2, 0.50 (55%) in r²SCAN+rVV10, 0.35 (39%) in optB88-vdW and 0.16 (18%) in RPBE. On average rev-vdW-DF2 put the 7 from the gas 0.56 eV (77%) too low, the 5 splittings on the surface 0.29 eV (31%) too low and the 3 recombinations 0.28 eV (22%) too high. In rev-vdW-DF2, 29 differences between them of over 0.2 eV (0.87 on average) were 58% off, and 86% had the right sign. So rev-vdW-DF2 missed our pass mark (0.2 eV and 25%, with differences under 50% off and 85% right in sign). RPBE met it. Trends between faces are barely tested. No measured case had a halogen, a precursor or a large ligand, or was on Mo or a silicide.", "In all 26 whole reactions that were checked against tabulated enthalpies (of metal halides, carbonyls and RuO₄), all four methods put the way from the gaseous precursor to the film too far uphill, by a mean 1.6 to 1.9 eV a molecule (47% to 57% of the mean size). Their spread doesn't show this error, and how it's shared among the steps is unknown.", "That check is of clean faces. Among spectators only two values were checked, water's binding among O on Ru and CO's barrier to burning among O on Rh (with 0.44 of a layer, against the measured 0.5), and the mean absolute error was 0.18 eV (20% of the mean size) in rev-vdW-DF2, 0.33 (37%) in r²SCAN+rVV10, 0.18 (21%) in optB88-vdW and 0.27 (30%) in RPBE. These are too few for a pass.", "A lower arrangement may exist. A fragment that is no step's reactant has seldom had such a start.", "Of 161 random states and tops on covered faces, a search twice as long from another seed found one lower by over 0.1 eV for 29 (18%), by 1.12 eV at most, and only a higher one for 25. It found one for 1 of the 2 that had none.", "In 14 random cases with no spin in the narrower cells, VASP's r²SCAN+rVV10 gave the saddles' heights over their two ends within 0.008 eV of this program's on average (1.0% of their mean size), and 0.04 eV at worst."], "outcome": "The top is a saddle that was converged on DFT's forces, with a negative curvature along its mode. DFT relaxations from its two sides gave the structures before and after it. Those could stop at 0.05 eV/Å, so either may be a shelf and no true minimum.", "top_above_the_reactants_eV": {"covered": {"rev-vdW-DF2": 0.73, "r²SCAN+rVV10": 0.78, "optB88-vdW": 0.77, "RPBE": 0.84, "range": "0.11 eV, 14% of their mean size (0.05 eV without RPBE)"}, "clean": {"rev-vdW-DF2": 1.23, "r²SCAN+rVV10": 1.31, "optB88-vdW": 1.31, "RPBE": 1.35}}, "rise_of_the_top_from_the_clean_face_eV": {"rev-vdW-DF2": 3.05, "r²SCAN+rVV10": 3.37, "optB88-vdW": 2.59, "RPBE": 1.67, "range": "1.70 eV, 64% of their mean size (0.78 eV without RPBE)", "signs": "agree"}, "rates": {"about": "By transition-state theory, at kT/h over the highest in free energy of the top and the two sides, with no tunnelling, diffusion or count of equivalent paths. Where two fragments meet, a constant is per site, and is to be multiplied by both coverages. The adsorbate's atoms vibrate harmonically on a rigid slab, with imaginary modes and those under 50 cm⁻¹ raised to that, which understates the entropy of what is loosely bound. They leave out the layer's own vibrations and the entropy of its arrangements. The products apart have no energy here, so no rise to them is counted.", "°C": [200, 300, 400], "forward": {"rev-vdW-DF2_zero_point_change_to_the_top_eV": -0.15, "rev-vdW-DF2_prefactor_over_the_top_at_300_°C_per_s": "5.1e+12", "log10_rate_constant_per_s": {"rev-vdW-DF2": [6.5, 7.6, 8.4], "r²SCAN+rVV10": [5.9, 7.2, 8.0], "optB88-vdW": [6.0, 7.2, 8.1], "RPBE": [5.3, 6.6, 7.6], "range": [1.2, 1.0, 0.8], "range_without_RPBE": [0.6, 0.4, 0.4]}}}, "in_rev-vdW-DF2": {"apart": {"Ir(cod)(Cp)*": "C to 1 Ir", "O*": "O to 3 Ir"}, "along_the_path": {"before": {"eV_against_the_top_on_the_structures_mesh": -0.64, "parting_C28–H29_Å": 1.11, "forming_H29–O32_Å": 2.15, "bonded": "C to 1 Ir; O to 2 Ir"}, "top": {"eV_against_the_top_on_the_structures_mesh": 0.0, "parting_C28–H29_Å": 1.47, "forming_H29–O32_Å": 1.23, "bonded": "C to 1 Ir; O to 2 Ir"}, "after": {"eV_against_the_top_on_the_structures_mesh": -0.58, "parting_C28–H29_Å": 2.22, "forming_H29–O32_Å": 1.0, "bonded": "C to 1 Ir; O to 2 Ir"}}, "at_the_top": {"bonds_to_the_slab_Å": {"C28–Ir(s)": [2.16], "O32–Ir(s)": [2.04, 2.04]}, "own_bonds_Å": {"Ir1–C2": 2.16, "Ir1–C4": 2.16, "C2–C4": 1.42, "C4–C6": 1.51, "C6–C9": 1.54, "Ir1–C12": 2.16, "C9–C12": 1.52, "Ir1–C14": 2.15, "C12–C14": 1.42, "C14–C16": 1.51, "C2–C19": 1.52, "C16–C19": 1.54, "Ir1–C22": 2.26, "Ir1–C24": 2.25, "C22–C24": 1.43, "Ir1–C26": 2.21, "C24–C26": 1.43, "Ir1–C28": 2.41, "C26–C28": 1.48, "Ir1–C30": 2.23, "C22–C30": 1.42, "C28–C30": 1.48, "H29–O32": 1.23}, "bader_charge_e": -0.04, "bader_charges_e": {"Ir1": 0.59, "C2": -0.1, "C4": -0.07, "C6": 0.06, "C9": 0.05, "C12": -0.08, "C14": -0.09, "C16": 0.06, "C19": 0.05, "C22": -0.05, "C24": -0.04, "C26": -0.12, "C28": -0.28, "C30": -0.12, "O32": -0.86}, "work_function_eV": {"the_layer_alone": 6.82, "with_it": 5.17}, "wavenumbers_cm-1": "1440i 28 37 39 63 63 79 122 157 169 183 212 235 249 262 307 314 322 379 391 405 415 462 478 493 508 556 572 597 677 687 773 791 796 799 819 823 827 850 860 878 882 897 911 950 959 975 985 995 998 1015 1039 1057 1075 1076 1080 1114 1147 1161 1170 1201 1216 1226 1228 1248 1280 1287 1313 1315 1318 1350 1356 1378 1379 1413 1422 1437 1442 1446 1466 2907 2909 2949 2960 2962 2980 2996 3001 3019 3026 3037 3039 3109 3111 3136 3148", "to_the_nearest_spectators_Å": ["H3–O(l) 2.23", "H15–O(l) 2.36", "H31–O(l) 2.52"], "structure_Å": "Ir1 0.00 0.00 3.49; C2 -1.76 1.07 4.13; H3 -1.99 1.80 3.35; C4 -0.67 1.40 4.99; H5 -0.19 2.36 4.81; C6 -0.47 0.84 6.38; H7 0.56 1.07 6.69; H8 -1.13 1.37 7.10; C9 -0.69 -0.68 6.44; H10 -1.75 -0.91 6.66; H11 -0.11 -1.10 7.27; C12 -0.29 -1.37 5.15; H13 0.60 -2.00 5.21; C14 -1.21 -1.67 4.11; H15 -0.98 -2.53 3.46; C16 -2.68 -1.31 4.15; H17 -3.10 -1.50 3.15; H18 -3.21 -1.98 4.85; C19 -2.92 0.17 4.53; H20 -3.83 0.53 4.01; H21 -3.13 0.28 5.60; C22 2.21 -0.39 3.21; H23 2.81 -0.96 3.92; C24 1.99 1.02 3.23; H25 2.39 1.72 3.95; C26 1.12 1.35 2.14; H27 0.78 2.35 1.90; C28 0.93 0.16 1.27; H29 -0.50 -0.09 1.07; C30 1.49 -0.93 2.10; H31 1.45 -1.99 1.85; O32 -1.70 -0.34 1.12; Ir(s) 1.63 0.32 -0.76; Ir(s) -2.93 0.81 -0.04; Ir(s) -2.30 -1.90 -0.04; O(l) -2.93 2.13 1.35; O(l) -1.88 -3.14 1.37; O(l) 1.46 -3.91 0.22"}}, "notes": ["Ir(cod)(Cp)* is bound differently on the clean face (Ir to 5 Ir; C to 1 Ir (×5)), so the two faces' values are of unlike states.", "Some of the clean face's values are from a cell of another width.", "The two faces' tops are bound in unlike ways, so their difference includes a change of path."], "doubts": ["Some of these results are doubtful; see the notes after them."], "notes_on_the_results": {"doubts": ["Ir(cod)(Cp)* on the clean face has a ring that lies on the slab, and holds its Ir by only one carbon, so it's well on the way to splitting."]}, "run_times": ["a search for a fragment's layers with the learned potential PET-MAD (158 atoms): 4,424 s on 16 vCPUs (AMD EPYC).", "anneals by molecular dynamics, and relaxations with a learned potential, and not DFT (134 atoms): 85 s on one shared H100.", "relaxations with a learned potential, and not DFT (134 atoms): 1 s on one shared H100.", "rev-vdW-DF2 relaxation of a slab in our DFT code, 4 runs (134 atoms): 183 to 268 s each on 16 vCPUs (AMD EPYC, Intel Xeon).", "rev-vdW-DF2 single point on a slab in our DFT code, with a search for lower electronic states, 3 runs (134 atoms): 190 to 1,810 s each on 16 vCPUs (AMD EPYC, Intel Xeon).", "a search for a fragment's poses with the learned potential PET-MAD (151 atoms): 768 s on 16 vCPUs (AMD EPYC).", "a search for a step's saddles with the learned potential PET-MAD, 3 runs (152 to 166 atoms): 999 to 3,685 s each on 16 vCPUs (AMD EPYC, Intel Xeon).", "a search for a fragment's poses among spectators with the learned potential PET-MAD (165 atoms): 1,190 s on 16 vCPUs (Intel Xeon).", "rev-vdW-DF2 search for a saddle and its ends in our DFT code, with the learned potential PET-MAD choosing the steps (166 atoms): 6,111 s on 16 vCPUs (AMD EPYC).", "r²SCAN+rVV10 single point on a slab in our DFT code, with a search for lower electronic states, 2 runs (134 to 166 atoms): 558 to 571 s each on 16 vCPUs (Intel Xeon).", "optB88-vdW single point on a slab in our DFT code, with a search for lower electronic states, 2 runs (134 to 166 atoms): 131 to 206 s each on 16 vCPUs (AMD EPYC).", "RPBE single point on a slab in our DFT code, with a search for lower electronic states, 2 runs (134 to 166 atoms): 120 to 157 s each on 16 vCPUs (AMD EPYC, Intel Xeon).", "a run of our DFT code that needed more memory (166 atoms): 718 s on 16 vCPUs (AMD EPYC).", "rev-vdW-DF2 single point on a slab in our DFT code, with a search for lower electronic states (166 atoms): 665 s on 32 vCPUs (Intel Xeon).", "rev-vdW-DF2 force constants of an adsorbate by finite differences in our DFT code, 6 runs (166 atoms): 1,426 to 1,952 s each on 16 vCPUs (AMD EPYC)."]}